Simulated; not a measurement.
{"formula": "Si", "crystal": "Si", "space_group": "Fd-3m", "property": "how much a point defect lowers the lattice thermal conductivity", "of": {"defect": "Co between the atoms", "charge": 1, "unpaired_electrons": 2, "masses_amu": {"Co": 58.9}, "1e20_per_cm3_as_percent_of_the_atoms": 0.2}, "series": ["Defects between the atoms in Si, at a charge of +1, as scatterers of heat", "Co between the atoms in Si, at each charge, as a scatterer of heat", "Co between the atoms in different crystals, at a charge of +1, as a scatterer of heat"], "method": {"programs": "VASP 6.6.1 for the forces, phono3py 4.13 for three-phonon scattering and the Boltzmann equation, FourPhonon 1.3 for four-phonon scattering, and our own scripts for the sum over the three lowest branches, isotope scattering (by Tamura's formula), relaxations, force constants and T-matrix", "steps": ["The defect's spin and starting structure were taken from a separate search of ours in VASP, among several structures. By that search's energies in r²SCAN, set against HSE06's band edges, this is its stable charge for Fermi levels from 0 to 0.79 eV above the valence-band top, in a gap of 1.14 eV.", "It was relaxed in r²SCAN in supercells of 64 and 216 sites, and from r²SCAN's structure in HSE06 and in PBEsol in 64, each at that method's own lattice constants, in a uniform background charge, with its spin held. Since one k-point can distort a defect in the small supercell, r²SCAN relaxed it there with 4 symmetric ones, and the force that one alone then leaves was taken out of the other two methods' relaxations. Its distances and stretching constants are given for the large supercell in r²SCAN, and for the small one in the other two. ", "In each of those, force constants were calculated for the guest and its first neighbours, and for any far-moved or spin-bearing atoms and their neighbours, by moves of ±0.02 Å, with symmetry used for equivalent atoms. HSE06 and PBEsol take the change from the small supercell to the large one from r²SCAN. Further out, to about 11 Å, the change in the force constants comes from the defect's strain and the pure crystal's third-order constants.", "Each phonon's rate of scattering is the T-matrix's, which holds to all orders for one defect in an endless crystal (after Mingo and others, 2010). It's averaged over the defect's orientations, multiplied by the concentration, and added to the phonon's other rates. A rate that is given for a frequency is a weighted mean over the phonons within about 12% of it, each scaled to it as the fourth power (or within about 20% and as the square, for the pure crystal's). So near a sharp resonance it can be far from the rate at that very frequency. Mass and bonds interfere, so their separate parts don't add up to the whole. A resonance here is a frequency at which one scattering channel's phase shift rises through an odd multiple of π/2, where that channel scatters as strongly as it can. It may be sharp or very broad, and is counted only if the shift goes on by at least 0.1π before it falls back. The shifts are found with the crystal's spectrum smoothed over about 0.2% of its highest frequency, so a resonance that needs a sharper feature of that spectrum, such as a flat band's edge, isn't counted. In 200 tests on coarser grids of frequencies and wavevectors, 96% gave the same result within 3%. In the others the lowest resonance moved by up to 60%, or was found on only one grid.", "The pure crystal was relaxed in each method, at 0 K and with no thermal expansion. HSE06's was relaxed in r²SCAN with the hybrid's change in the forces and stress added, as found in a supercell of 64 atoms.", "Its harmonic force constants come from moving each atom by ±0.02 Å, in r²SCAN in a supercell of 216 atoms. HSE06's and PBEsol's are those, plus the method's own difference from r²SCAN in 64 atoms. Each supercell has one k-point, away from Γ, and a cutoff of 420 eV.", "Its third- and fourth-order constants were fitted to the forces in small, randomly shaken supercells, in r²SCAN and in PBEsol. HSE06 has no fit of its own. It takes r²SCAN's, with the third order multiplied by 1.02, the ratio of the two methods' cubic forces in one shaken supercell.", "The conductivity is the lattice's alone, with three-phonon, four-phonon and natural isotope scattering, and is a mean over directions unless one is named. Relaxation times were summed over a mesh of 29,791 wavevectors, except in the three lowest branches, which our own script summed over 6,000 distinct ones that crowd towards Γ. There the three- and four-phonon rates are interpolated, with the three-phonon ones near Γ calculated on meshes two and four times as fine. For longer waves than were calculated, both are taken to fall as the square of the frequency. What the full solution of the Boltzmann equation adds to the relaxation times' result was taken from a mesh of 9,261 wavevectors, and the tunnelling between branches was added."], "known_error": "This method missed our pass mark against measurements at 300 K. For 11 impurities that give few free carriers, r²SCAN's added thermal resistivity is typically off by a factor of 1.6, either way, where the mark was 1.5. The worst three are off by 2.5 to 3, and the conductivity itself typically by 22%. Of 21 pairs of their samples that differ clearly, 15 are in the right order. A twelfth impurity gave no result. No interstitial is in that check. It's much worse for dopants that give free carriers. For five in Si, 3C-SiC and GaN, the measured added resistivity is typically four times r²SCAN's, and can be far more, probably because the carriers' own scattering is left out. So these values aren't those of a crystal with that many free carriers. The change in the force constants is cut off beyond the nearest atoms, in every method alike. Against r²SCAN's own forces for a frozen sound wave, on ten dopants, that put the bonds' part of the scattering off by about 10% in the middle of the acoustic band, and by a typical factor of 1.5 (2.7 at worst) at the lowest frequencies tested, either way. Against published calculations of 12 defects, r²SCAN's added resistivity is within 40% for nine. For three shallow dopants it's about two to four times smaller than theirs, which we haven't explained."}, "results": {"r²SCAN": {"mean_conductivity_at_300_K_without_free_carriers_W_per_m_K": {"pure": 159, "1e17 per cm³": 159, "1e18 per cm³": 156, "1e19 per cm³": 137, "1e20 per cm³": 85.4, "1e21 per cm³": 32.6}, "defects_per_cm3_that_lower_it_by": {"a tenth": 6.6e+18, "half": 1.2e+20}, "with_1e20_defects_per_cm3": {"fall_at_300_K_percent": 46, "added_thermal_resistivity_at_300_K_m_K_per_kW": 5.4, "conductivity_at_300_K_with_part_of_the_scattering_W_per_m_K": {"the change of the bonds alone, as if the guest had no mass": 137}, "other_conductivities_W_per_m_K": {"at 200 K": {"pure": 285, "with_defects": 126}, "at 400 K": {"pure": 110, "with_defects": 66.3}, "at 600 K": {"pure": 67.1, "with_defects": 45.9}, "with boundaries that limit free paths to 20 nm, at 300 K": {"pure": 17.9, "with_defects": 14.2}, "with boundaries that limit free paths to 100 nm, at 300 K": {"pure": 46.2, "with_defects": 28.3}, "with boundaries that limit free paths to 1000 nm, at 300 K": {"pure": 95.0, "with_defects": 46.6}}, "below_which_half_of_the_heat_is_carried_by_relaxation_times_at_300_K": {"frequency_THz": {"pure": 3.1}, "free_path_nm": {"pure": 370}}, "mean_scattering_rates_of_phonons_at_300_K_per_ns": {"1 THz": {"by_the_defects": 0.13, "by_their_bonds_alone": 0.0011, "in_the_pure_crystal": 0.95}, "1.5 THz": {"by_the_defects": 0.86, "by_their_bonds_alone": 0.0077, "in_the_pure_crystal": 2.5}, "2 THz": {"by_the_defects": 3.9, "by_their_bonds_alone": 0.04, "in_the_pure_crystal": 5.5}, "3 THz": {"by_the_defects": 76, "by_their_bonds_alone": 0.93, "in_the_pure_crystal": 14}, "4 THz": {"by_the_defects": 100, "by_their_bonds_alone": 13, "in_the_pure_crystal": 41}, "6 THz": {"by_the_defects": 56, "by_their_bonds_alone": 27, "in_the_pure_crystal": 53}}}, "lowest_resonance": {"frequency_THz": 4.1}, "the_guest's_neighbours": [{"to": "4 Si", "distance_Å": 2.41, "stretching_constant_eV_per_Å2": 2.8}, {"to": "6 Si", "distance_Å": 2.73, "stretching_constant_eV_per_Å2": 0.9}], "principal_stiffnesses_against_moving_that_atom_alone_eV_per_Å2": {"Co": [4.6, 4.6, 4.6]}}, "HSE06": {"mean_conductivity_at_300_K_without_free_carriers_W_per_m_K": {"pure": 167, "1e17 per cm³": 167, "1e18 per cm³": 164, "1e19 per cm³": 145, "1e20 per cm³": 89.1, "1e21 per cm³": 34.0}, "defects_per_cm3_that_lower_it_by": {"a tenth": 6.5e+18, "half": 1.2e+20}, "with_1e20_defects_per_cm3": {"fall_at_300_K_percent": 47, "added_thermal_resistivity_at_300_K_m_K_per_kW": 5.3, "conductivity_at_300_K_with_part_of_the_scattering_W_per_m_K": {"the change of the bonds alone, as if the guest had no mass": 143}, "other_conductivities_W_per_m_K": {"at 200 K": {"pure": 302, "with_defects": 132}, "at 400 K": {"pure": 116, "with_defects": 69.2}, "at 600 K": {"pure": 70.9, "with_defects": 48.1}, "with boundaries that limit free paths to 20 nm, at 300 K": {"pure": 18.1, "with_defects": 14.2}, "with boundaries that limit free paths to 100 nm, at 300 K": {"pure": 46.6, "with_defects": 28.1}, "with boundaries that limit free paths to 1000 nm, at 300 K": {"pure": 97.0, "with_defects": 46.7}}, "below_which_half_of_the_heat_is_carried_by_relaxation_times_at_300_K": {"frequency_THz": {"pure": 3.0}, "free_path_nm": {"pure": 440}}, "mean_scattering_rates_of_phonons_at_300_K_per_ns": {"1 THz": {"by_the_defects": 0.13, "by_their_bonds_alone": 0.0025, "in_the_pure_crystal": 0.88}, "1.5 THz": {"by_the_defects": 0.84, "by_their_bonds_alone": 0.016, "in_the_pure_crystal": 2.3}, "2 THz": {"by_the_defects": 3.8, "by_their_bonds_alone": 0.069, "in_the_pure_crystal": 5.0}, "3 THz": {"by_the_defects": 62, "by_their_bonds_alone": 1.1, "in_the_pure_crystal": 13}, "4 THz": {"by_the_defects": 97, "by_their_bonds_alone": 15, "in_the_pure_crystal": 39}, "6 THz": {"by_the_defects": 65, "by_their_bonds_alone": 34, "in_the_pure_crystal": 56}}}, "lowest_resonance": {"frequency_THz": 5.0}, "the_guest's_neighbours": [{"to": "4 Si", "distance_Å": 2.42, "stretching_constant_eV_per_Å2": 2.8}, {"to": "6 Si", "distance_Å": 2.73, "stretching_constant_eV_per_Å2": 1.2}], "principal_stiffnesses_against_moving_that_atom_alone_eV_per_Å2": {"Co": [5.0, 5.0, 5.0]}}, "PBEsol": {"mean_conductivity_at_300_K_without_free_carriers_W_per_m_K": {"pure": 127, "1e17 per cm³": 127, "1e18 per cm³": 124, "1e19 per cm³": 108, "1e20 per cm³": 69.2, "1e21 per cm³": 27.8}, "defects_per_cm3_that_lower_it_by": {"a tenth": 5.6e+18, "half": 1.3e+20}, "with_1e20_defects_per_cm3": {"fall_at_300_K_percent": 46, "added_thermal_resistivity_at_300_K_m_K_per_kW": 6.6, "conductivity_at_300_K_with_part_of_the_scattering_W_per_m_K": {"the change of the bonds alone, as if the guest had no mass": 105}, "other_conductivities_W_per_m_K": {"at 200 K": {"pure": 231, "with_defects": 103}, "at 400 K": {"pure": 87.3, "with_defects": 53.0}, "at 600 K": {"pure": 52.9, "with_defects": 36.4}, "with boundaries that limit free paths to 20 nm, at 300 K": {"pure": 15.3, "with_defects": 12.1}, "with boundaries that limit free paths to 100 nm, at 300 K": {"pure": 36.2, "with_defects": 22.4}, "with boundaries that limit free paths to 1000 nm, at 300 K": {"pure": 73.1, "with_defects": 36.3}}, "below_which_half_of_the_heat_is_carried_by_relaxation_times_at_300_K": {"frequency_THz": {"pure": 2.6}, "free_path_nm": {"pure": 540}}, "mean_scattering_rates_of_phonons_at_300_K_per_ns": {"1 THz": {"by_the_defects": 0.19, "by_their_bonds_alone": 0.017, "in_the_pure_crystal": 1.1}, "1.5 THz": {"by_the_defects": 1.3, "by_their_bonds_alone": 0.086, "in_the_pure_crystal": 2.8}, "2 THz": {"by_the_defects": 7.0, "by_their_bonds_alone": 0.32, "in_the_pure_crystal": 6.3}, "3 THz": {"by_the_defects": 160, "by_their_bonds_alone": 13, "in_the_pure_crystal": 21}, "4 THz": {"by_the_defects": 97, "by_their_bonds_alone": 53, "in_the_pure_crystal": 66}, "6 THz": {"by_the_defects": 62, "by_their_bonds_alone": 56, "in_the_pure_crystal": 84}}}, "lowest_resonance": {"frequency_THz": 3.1}, "the_guest's_neighbours": [{"to": "4 Si", "distance_Å": 2.41, "stretching_constant_eV_per_Å2": 2.7}, {"to": "6 Si", "distance_Å": 2.71, "stretching_constant_eV_per_Å2": 0.5}], "principal_stiffnesses_against_moving_that_atom_alone_eV_per_Å2": {"Co": [3.7, 3.7, 3.7]}}}, "agreement": "At 300 K, 1e20 of these defects per cm³ lower the mean conductivity by 46% in r²SCAN, 47% in HSE06 and 46% in PBEsol. So the methods roughly agree on the added resistivity, whose largest value is 1.25 times the smallest. The lowest resonance is at 4.1 THz in r²SCAN, 5.0 THz in HSE06 and 3.1 THz in PBEsol.", "structure": {"host": {"cell_in_Å": {"r²SCAN": {"a": 5.44}, "HSE06": {"a": 5.432}, "PBEsol": {"a": 5.436}}, "sites_in_r²SCAN": [["Si", "8a", 0.125, 0.125, 0.125]], "origin_choice": 2, "starting_structure": "a measured one from the Crystallography Open Database"}, "the_guest's_place_in_r²SCAN_as_fractions_of_the_cell": [0.874, 0.376, 0.876], "nearby_atoms_in_r²SCAN_in_Å_from_the_guest_with_x_along_a_and_y_in_the_plane_of_a_and_b": [["Co", 0.0, 0.0, 0.0], ["Si", 1.4, -1.4, 1.39], ["Si", 1.4, 1.39, -1.4], ["Si", -1.39, -1.4, -1.4], ["Si", -1.39, 1.39, 1.39], ["Si", 0.0, 0.0, 2.73], ["Si", 0.0, 2.73, 0.0], ["Si", -2.73, 0.0, 0.0], ["Si", 2.74, 0.0, 0.0], ["Si", 0.0, -2.74, 0.0], ["Si", 0.0, 0.0, -2.74]]}, "notes": {"on all the methods": ["These values are for this defect alone, spread at random, with no clusters or precipitates. The higher concentrations may be far more than the crystal can dissolve.", "A charged defect comes with free carriers or with other defects that balance its charge, and their own scattering is left out, as is any heat that carriers conduct. For a shallow dopant, the free carriers can scatter more than the dopant does.", "Scattering by the defect's spin, or by its hopping between equivalent distortions, is left out.", "Spin–orbit coupling is left out.", "In r²SCAN, the added resistivity at 1e20 per cm³ changes by 2.2% without the finest mesh of wavevectors, by relaxation times.", "The pure crystal's own force constants and scattering rates were calculated once beforehand, in 83 core-hours, which the runs below leave out.", "VASP prints its BRMIX warning once in a charged cell's first, rough run, since that starts from neutral atoms' density. That one is harmless."], "on PBEsol": ["Its highest filled level lies only 0.35 eV below the lowest empty one of that spin. The force constants are sensitive to that gap, and phonons may also scatter by exciting the electrons, which is left out."]}, "run_times": ["r²SCAN relaxation in VASP, 2 runs (65 to 217 atoms): 1,289 to 3,281 s each on 32 vCPUs (AMD EPYC, Intel Xeon).", "r²SCAN relaxation in VASP (65 atoms): 160 s on 16 vCPUs (Intel Xeon).", "r²SCAN force constants in VASP (65 atoms): 1,269 s on 16 vCPUs (AMD EPYC).", "the change in the force constants, and the supercell's stability, 4 runs: 1 to 2 s each on 4 vCPUs (AMD EPYC, Intel Xeon).", "r²SCAN force constants in VASP, 3 runs (217 atoms): 2,349 to 6,988 s each on 32 vCPUs (AMD EPYC, Intel Xeon).", "the T-matrix, and the Boltzmann equation in phono3py, 3 runs: 274 to 339 s each on 16 vCPUs (AMD EPYC, Intel Xeon).", "the scattering's phase shifts, for any resonances, 3 runs: 69 to 82 s each on 16 vCPUs (AMD EPYC, Intel Xeon).", "HSE06 relaxation in VASP (65 atoms): 1,039 s on 16 vCPUs (AMD EPYC).", "HSE06 single point, with the orbitals' phases, in VASP (65 atoms): 371 s on 16 vCPUs (AMD EPYC).", "HSE06 force constants in VASP, 3 runs (65 atoms): 1,464 to 2,495 s each on 16 vCPUs (AMD EPYC, Intel Xeon).", "PBEsol relaxation in VASP (65 atoms): 172 s on 16 vCPUs (AMD EPYC).", "PBEsol force constants in VASP (65 atoms): 735 s on 16 vCPUs (AMD EPYC)."]}